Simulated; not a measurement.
{"formula": "Ni4Ir2Pt3", "space_group": "C2/m", "property": "magnetic ground state among collinear orders", "method": {"name": "r²SCAN", "program": "dft", "known_error": "On metals of V to Ni other than oxides and halides in our tests, it told rightly whether a magnet has a net moment or is an antiferromagnet in 82 of 96, made strong magnets' net moments 14% too large on average, and gave moments to 13 of 22 that have no magnetic order. Its competing phases and elements may have used any of our builds. Put on one zero, their energies agreed within 0.13 meV per atom in nine of ten, but about one magnetic run in fifty ended in another state."}, "notes": ["The moments are spins alone, and a site's is that within a sphere whose radius is about 0.4 of its atom's shortest bond.", "A label such as Ni1 counts that element's sites, in the structure's order.", "The values with spin–orbit coupling rest on a further run, with no atom moved and the spins started along c. All the others leave it out.", "Moments that are too large can reverse the polarisation's sign, as they do in iron.", "In our tests r²SCAN made most magnetic metals' net moments too large, a few by over half. A weak moment can be several times too large, and even a large one may not be real."], "caution": "Some of these results are doubtful; see the notes after them.", "values": {"magnetic_order": "ferromagnetic", "kind_of_order_is_decided_in_this_method": true, "net_moment_μB_per_formula_unit": 5.85, "magnetisation_T": 0.57, "site_moments_μB": {"Ni1": 0.98, "Ni2": 1.03, "Ir": 0.53, "Pt1": 0.25, "Pt2": 0.4}, "spin_polarisation_at_fermi_level_percent": -49, "with_spin_orbit": {"sizes_of_spin_moments_μB": {"Ni": 0.97, "Ir": 0.46, "Pt": {"from": 0.23, "to": 0.38}}, "net_spin_moment_μB_per_formula_unit": 5.51}, "without_it_on_the_same_k_points": {"sizes_of_spin_moments_μB": {"Ni": 1.0, "Ir": 0.52, "Pt": {"from": 0.24, "to": 0.4}}, "net_spin_moment_μB_per_formula_unit": 5.8}, "list_of_orders": [{"order": "parallel spins", "energy_meV_per_magnetic_atom": 0}, {"order": "spins opposed in all of the Ir–Ir pairs at 2.60 Å, none of the Ni1–Ni1 pairs at 2.67 Å, none of the Ni2–Ni2 pairs at 2.72 Å and all of the Ni1–Ni1 pairs at 4.55 Å (0.2 μB on Ir and 0.3 μB on Pt)", "energy_meV_per_magnetic_atom": 22}, {"order": "spins opposed in none of the Ir–Ir pairs at 2.60 Å, all of the Ni1–Ni1 pairs at 2.67 Å, all of the Ni2–Ni2 pairs at 2.72 Å and none of the Ni1–Ni1 pairs at 4.55 Å (0.4 μB on Ir and no moment on Pt)", "energy_meV_per_magnetic_atom": 23}]}, "structure": {"cell": {"a": 13.787, "b": 2.689, "c": 6.441, "beta": 90.15}, "sites": [["Ni", "4i", 0.2211, 0, 0.3319], ["Ni", "4i", 0.4411, 0, 0.6686], ["Ir", "4i", 0.3306, 0, 0.9944], ["Pt", "2a", 0, 0, 0], ["Pt", "4i", 0.1123, 0, 0.6502]], "relaxed_in": "r²SCAN", "starting_structure": "a calculated one from the Alexandria database"}, "ground_state": {"method": "r²SCAN", "program": "dft", "energy_above_hull_meV_per_atom": 63}, "notes_on_the_results": {"notes": ["By their coarse meshes of k-points, the list's energies can be several meV off.", "The polarisation is averaged over about 0.1 eV, and is negative since it favours the minority spin.", "This is the lowest state found from 44 collinear starts. The list's distances and energies, per Ni or Ir atom, are from rougher runs with fewer k-points, on the structure relaxed from parallel spins. With the two compared states relaxed and with the full k-points, the best other state (spins opposed in none of the Ni1–Ni1 pairs at 2.67 Å, none of Ni2–Ni2 at 2.72 Å and all of Ni1–Ni1 at 4.55 Å) lies 16.6 meV per Ni or Ir atom higher. The list leaves out further states, from +28 up."]}}